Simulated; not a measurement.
{"formula": "Cd2P6O17", "space_group": "P2_1/c", "property": "point defect", "of": {"defect": "O vacancy", "site": ["O", "2a", 0, 0, 0]}, "method": {"name": "DD-RSH-CAM supercell at one k-point, with the atoms held where r²SCAN left them after a search in PBEsol, and corrected for its size", "program": "VASP 6.6.1, with our DFT code for the band gap and the permittivities, and pydefect 0.10.1 for the correction", "known_error": "Seven anion vacancies' levels were 0.2 eV from measured ones on average."}, "notes": ["Only the nearest neighbours are listed, so longer bonds may be left out.", "In our tests on nine oxides of Zn, Cd or main-group metals, DD-RSH-CAM's gap was always wider than the measured one, by 0.7 eV on average. So this gap may be too wide, and levels may lie nearer one edge or both than is given.", "The remaining notes are on the crystal's structure and ground state.", "The gap in r²SCAN is typically 20 to 30% too narrow, by our tests."], "caution": "Some of these results are doubtful; see the notes after them.", "values": {"host_band_gap_eV": 9.56, "stable_charges": [2, 0], "further_charges_may_be_stable": true, "transition_levels": [{"charges": "+2/0", "above_valence_band_eV": 5.07, "below_conduction_band_eV": 4.5}]}, "structure": {"cell": {"a": 5.518, "b": 18.145, "c": 7.64, "beta": 111.66}, "sites": [["Cd", "4e", 0.4042, 0.0722, 0.6421], ["P", "4e", 0.0064, 0.0299, 0.1948], ["P", "4e", 0.2123, 0.6773, 0.0269], ["P", "4e", 0.2354, 0.6689, 0.4216], ["O", "2a", 0, 0, 0], ["O", "4e", 0.0115, 0.1178, 0.1578], ["O", "4e", 0.0136, 0.1275, 0.5345], ["O", "4e", 0.1019, 0.7402, 0.4605], ["O", "4e", 0.2392, 0.5117, 0.279], ["O", "4e", 0.2654, 0.0113, 0.3423], ["O", "4e", 0.3228, 0.6875, 0.2538], ["O", "4e", 0.442, 0.6651, 0.9751], ["O", "4e", 0.4503, 0.6396, 0.5841]], "relaxed_in": "r²SCAN", "starting_structure": "a measured one from the Crystallography Open Database"}, "ground_state": {"method": "r²SCAN", "program": "our DFT code", "energy_above_hull_meV_per_atom": 2, "magnetic_order": "none"}, "notes_on_the_results": {"notes": ["By its imaginary polar vibration the perfect crystal would distort at 0 K, and these numbers are for the undistorted form.", "Charges from +2 to 0 were calculated, in a supercell of 150 atoms whose images lie 10.9 Å apart. There, at one mean-value k-point, away from Γ, VASP relaxed ten defect structures with PBEsol, and then, with r²SCAN, the best at each charge that the defect held. A relaxation stops, often at its first step in the second functional, once it is predicted to gain under 4 meV more in the first or 8 meV in the second, and that gain is counted. One that runs out of steps may have up to 50 meV left. The size correction (after Kumagai and Oba) uses a static permittivity taken as 4.6 to 8.6 by axis. In our DFT code's perturbation theory with r²SCAN a polar vibration is imaginary, at 31i cm⁻¹, so the crystal has no static permittivity of its own, and that vibration is taken as real and very soft. Of three sites it is on the one that is lowest at a charge of +2, by 1.43 and 3.27 eV in PBEsol. Its other charges were started only there, and on another site its levels may differ. Of the nine sites that O has, only three were calculated.", "VASP then ran DD-RSH-CAM on three of the defect's structures and on the perfect cell, with the atoms held. Those are the states that were stable in r²SCAN or might become so, and the hybrid hasn't tested any other charge. The valence-band top is the perfect cell's highest level, moved by r²SCAN's step from its k-point to the true top, and the gap of 9.6 eV is DD-RSH-CAM's by our DFT code. DD-RSH-CAM's share of exact exchange falls from 100% at short range to 41% at long range, which is the inverse of the crystal's electronic permittivity, and is half way between at 0.4 Å.", "As the Fermi level rises through the gap, the defect's charge goes from +2 to 0. (+2/0) lies 5.07 eV above the valence-band top and 4.50 eV below the conduction-band bottom. It takes more than one electron at once (negative U), and there the charge +1 lies 2.61 eV higher. No negative state was found to be stable in the gap.", "Counting from the valence-band top, the study from r²SCAN's energies, in HSE06's gap of 6.4 eV, has (+2/0) at 2.75 eV. That puts (+2/0) 3.69 eV below HSE06's conduction-band bottom.", "At a charge of +2, one P atom nearby moves 1.0 Å away from the site, and then has 4 O at 1.47 to 1.68 Å, while one other P atom moves 1.0 Å away from the site. At a charge of 0, its 2 nearest P (at first 1.57 Å away) move about 0.45 Å inwards.", "At a charge of +2, DD-RSH-CAM leaves a force of 1.1 eV/Å, net of any in the perfect cell, on an atom, so that state might gain up to some tenths of an eV by relaxing.", "No run was made at a negative charge, since the search stops where PBEsol shows no level of the defect's own for more electrons, so such a state isn't ruled out."]}, "run_times": {"this_property": ["Our DFT code, r²SCAN DFPT permittivity and Born charges with their ground state (50 atoms, 16 k-points, further k-points of its own for the field's response): 37 s on 16 vCPUs (AMD EPYC).", "Our DFT code, RPA@r²SCAN dielectric matrix at one q-point with its ground state (50 atoms, 2 k-points, 2,966 empty bands, 100 eV screening cutoff): 4.0 min on 16 vCPUs (AMD EPYC).", "Our DFT code, DD-RSH-CAM single point (50 atoms, 10 k-points): 2.2 min on 32 vCPUs (Intel Xeon).", "Our DFT code, DD-RSH-CAM's screened stand-in single point with band energies (50 atoms, 10 k-points, bands at 3 k-points): 4.1 min on 32 vCPUs (Intel Xeon).", "Our DFT code, r²SCAN single point (50 atoms, 16 k-points): 8 s on 16 vCPUs (AMD EPYC).", "Our DFT code, HSE06 single point with band energies (50 atoms, 10 k-points, bands at 3 k-points): 4.5 min on 32 vCPUs (Intel Xeon).", "Our DFT code, r²SCAN single point with band energies (50 atoms, 24 k-points, bands at 4 k-points): 15 s on 16 vCPUs (AMD EPYC).", "Our DFT code, r²SCAN DFPT Γ-point phonons, permittivity and Born charges with their ground state (50 atoms, 16 k-points, further k-points of its own for the field's response): 6.1 min on 16 vCPUs (Intel Xeon).", "pydefect, finite-size charge corrections, 10 runs: 2 to 5 s each on 4 vCPUs, summing to 36 s.", "Its runs, timed or not, include those on the perfect crystal, and the semilocal search for the defect's structures."]}}